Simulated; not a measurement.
{"formula": "Na3MnF6", "space_group": "P2_1/c", "property": "infrared spectrum", "method": {"name": "r²SCAN+U (U = 1.7 eV on Mn), from the harmonic vibrations at Γ and the Born charges, with those charges from Berry phases, and with the electronic permittivity in HSE06", "program": "dft", "known_error": "In our tests of r²SCAN on 200 measured infrared and Raman lines of 41 crystals, half of the frequencies were within 1.6% and nine in ten within 7%, soft ones worst, but no intensity was compared with a measurement; none of those tests was on a magnet."}, "notes": ["In our tests HSE06's electronic permittivity was 5% below the measured one in MnO, and 7 to 25% below PBEsol+U's in four oxides.", "By symmetry, the optical modes are 12Ag + 12Bg, seen in Raman spectra alone; and 17Au + 16Bu, seen in infrared spectra alone.", "Only a few kinds of bond are examined in naming a mode's motion, so it may also stretch others.", "The lines are at their harmonic, transverse frequencies. Stability away from Γ wasn't calculated. Intensities are areas, averaged over directions and for a mole of the formula as it's written. A relative one has the largest as 100, and is null where symmetry forbids the line. Brackets give the direction of the field that is absorbed. Only the main shares of the kinetic energy are given.", "The remaining notes are on the crystal's structure and ground state.", "In our tests on five chlorides and bromides, the gap in r²SCAN with a U was up to 1.5 eV too narrow. We have tested no fluoride, whose gap may be several eV too narrow.", "r²SCAN+U can choose the wrong magnetic order, or give one to a crystal that really has none."], "caution": "The crystal's structure or ground state is in some doubt; see the notes after the results.", "values": {"infrared_active_lines": 33, "strongest_line_cm-1": 539, "its_intensity_km_per_mol": 381, "total_intensity_km_per_mol": 1977, "highest_polar_longitudinal_frequency_cm-1": 640, "lines": [{"frequency_cm-1": 69, "symmetry": "Bu (⊥ b)", "relative_intensity": 12, "raman_active": false, "kinetic_energy": "F 56%, Mn 24%, Na 19%", "motion": "shifts MnF₆ groups"}, {"frequency_cm-1": 78, "symmetry": "Au (∥ b)", "relative_intensity": 0, "raman_active": false, "kinetic_energy": "F 52%, Mn 29%, Na 19%", "motion": "shifts MnF₆ groups"}, {"frequency_cm-1": 80, "symmetry": "Ag", "relative_intensity": null, "raman_active": true, "kinetic_energy": "F 88%", "motion": "turns MnF₆ groups"}, {"frequency_cm-1": 86, "symmetry": "Bg", "relative_intensity": null, "raman_active": true, "kinetic_energy": "F 85%, Na 15%", "motion": "turns MnF₆ groups"}, {"frequency_cm-1": 89, "symmetry": "Ag", "relative_intensity": null, "raman_active": true, "kinetic_energy": "F 63%, Na 37%", "motion": "turns MnF₆ groups"}, {"frequency_cm-1": 119, "symmetry": "Au (∥ b)", "relative_intensity": 0, "raman_active": false, "kinetic_energy": "F 44%, Mn 29%, Na 27%", "motion": "shifts MnF₆ groups"}, {"frequency_cm-1": 126, "symmetry": "Bg", "relative_intensity": null, "raman_active": true, "kinetic_energy": "F 75%, Na 25%", "motion": "turns MnF₆ groups"}, {"frequency_cm-1": 127, "symmetry": "Au (∥ b)", "relative_intensity": 6, "raman_active": false, "kinetic_energy": "Na 56%, F 38%"}, {"frequency_cm-1": 140, "symmetry": "Au (∥ b)", "relative_intensity": 2, "raman_active": false, "kinetic_energy": "Na 75%, F 17%"}, {"frequency_cm-1": 142, "symmetry": "Ag", "relative_intensity": null, "raman_active": true, "kinetic_energy": "Na 75%, F 25%"}, {"frequency_cm-1": 142, "symmetry": "Bu (⊥ b)", "relative_intensity": 12, "raman_active": false, "kinetic_energy": "Na 67%, F 26%"}, {"frequency_cm-1": 147, "symmetry": "Bg", "relative_intensity": null, "raman_active": true, "kinetic_energy": "F 63%, Na 37%"}, {"frequency_cm-1": 154, "symmetry": "Bu (⊥ b)", "relative_intensity": 8, "raman_active": false, "kinetic_energy": "Na 61%, F 34%"}, {"frequency_cm-1": 157, "symmetry": "Bg", "relative_intensity": null, "raman_active": true, "kinetic_energy": "Na 50%, F 50%"}, {"frequency_cm-1": 162, "symmetry": "Ag", "relative_intensity": null, "raman_active": true, "kinetic_energy": "F 92%", "motion": "turns MnF₆ groups"}, {"frequency_cm-1": 162, "symmetry": "Bu (⊥ b)", "relative_intensity": 27, "raman_active": false, "kinetic_energy": "F 48%, Na 43%"}, {"frequency_cm-1": 165, "symmetry": "Au (∥ b)", "relative_intensity": 4, "raman_active": false, "kinetic_energy": "F 59%, Na 32%", "motion": "bends MnF₆ groups"}, {"frequency_cm-1": 174, "symmetry": "Au (∥ b)", "relative_intensity": 0, "raman_active": false, "kinetic_energy": "F 82%, Na 15%", "motion": "bends MnF₆ groups"}, {"frequency_cm-1": 177, "symmetry": "Ag", "relative_intensity": null, "raman_active": true, "kinetic_energy": "F 64%, Na 36%"}, {"frequency_cm-1": 191, "symmetry": "Au (∥ b)", "relative_intensity": 2, "raman_active": false, "kinetic_energy": "Na 60%, F 29%"}, {"frequency_cm-1": 204, "symmetry": "Bu (⊥ b)", "relative_intensity": 6, "raman_active": false, "kinetic_energy": "Na 61%, F 38%"}, {"frequency_cm-1": 206, "symmetry": "Bg", "relative_intensity": null, "raman_active": true, "kinetic_energy": "Na 63%, F 37%"}, {"frequency_cm-1": 207, "symmetry": "Bg", "relative_intensity": null, "raman_active": true, "kinetic_energy": "Na 54%, F 46%"}, {"frequency_cm-1": 217, "symmetry": "Bu (⊥ b)", "relative_intensity": 10, "raman_active": false, "kinetic_energy": "Na 48%, F 43%"}, {"frequency_cm-1": 219, "symmetry": "Ag", "relative_intensity": null, "raman_active": true, "kinetic_energy": "Na 77%, F 23%"}, {"frequency_cm-1": 221, "symmetry": "Au (∥ b)", "relative_intensity": 0, "raman_active": false, "kinetic_energy": "Na 64%, F 34%"}, {"frequency_cm-1": 230, "symmetry": "Bu (⊥ b)", "relative_intensity": 13, "raman_active": false, "kinetic_energy": "F 49%, Na 49%"}, {"frequency_cm-1": 237, "symmetry": "Bu (⊥ b)", "relative_intensity": 8, "raman_active": false, "kinetic_energy": "Na 63%, F 23%"}, {"frequency_cm-1": 238, "symmetry": "Ag", "relative_intensity": null, "raman_active": true, "kinetic_energy": "F 82%, Na 18%"}, {"frequency_cm-1": 243, "symmetry": "Au (∥ b)", "relative_intensity": 22, "raman_active": false, "kinetic_energy": "Na 60%, F 35%"}, {"frequency_cm-1": 251, "symmetry": "Au (∥ b)", "relative_intensity": 19, "raman_active": false, "kinetic_energy": "Na 72%, F 26%"}, {"frequency_cm-1": 253, "symmetry": "Bg", "relative_intensity": null, "raman_active": true, "kinetic_energy": "F 90%", "motion": "bends MnF₆ groups"}, {"frequency_cm-1": 254, "symmetry": "Ag", "relative_intensity": null, "raman_active": true, "kinetic_energy": "F 70%, Na 30%"}, {"frequency_cm-1": 257, "symmetry": "Bu (⊥ b)", "relative_intensity": 0, "raman_active": false, "kinetic_energy": "F 50%, Na 43%"}, {"frequency_cm-1": 265, "symmetry": "Au (∥ b)", "relative_intensity": 2, "raman_active": false, "kinetic_energy": "F 59%, Na 34%"}, {"frequency_cm-1": 278, "symmetry": "Bg", "relative_intensity": null, "raman_active": true, "kinetic_energy": "F 79%, Na 21%", "motion": "stretches Mn–F antisymmetrically"}, {"frequency_cm-1": 279, "symmetry": "Bu (⊥ b)", "relative_intensity": 14, "raman_active": false, "kinetic_energy": "F 65%, Na 22%", "motion": "bends MnF₆ groups"}, {"frequency_cm-1": 294, "symmetry": "Ag", "relative_intensity": null, "raman_active": true, "kinetic_energy": "F 93%", "motion": "bends MnF₆ groups"}, {"frequency_cm-1": 296, "symmetry": "Au (∥ b)", "relative_intensity": 16, "raman_active": false, "kinetic_energy": "F 71%, Mn 23%", "motion": "bends MnF₆ groups"}, {"frequency_cm-1": 297, "symmetry": "Bu (⊥ b)", "relative_intensity": 33, "raman_active": false, "kinetic_energy": "F 57%, Na 23%, Mn 20%", "motion": "bends MnF₆ groups"}, {"frequency_cm-1": 300, "symmetry": "Ag", "relative_intensity": null, "raman_active": true, "kinetic_energy": "F 99%", "motion": "bends MnF₆ groups"}, {"frequency_cm-1": 308, "symmetry": "Bg", "relative_intensity": null, "raman_active": true, "kinetic_energy": "F 85%", "motion": "bends MnF₆ groups"}, {"frequency_cm-1": 313, "symmetry": "Bu (⊥ b)", "relative_intensity": 5, "raman_active": false, "kinetic_energy": "F 50%, Na 26%, Mn 24%", "motion": "bends MnF₆ groups"}, {"frequency_cm-1": 314, "symmetry": "Bg", "relative_intensity": null, "raman_active": true, "kinetic_energy": "F 98%", "motion": "bends MnF₆ groups"}, {"frequency_cm-1": 320, "symmetry": "Au (∥ b)", "relative_intensity": 0, "raman_active": false, "kinetic_energy": "F 64%, Na 21%", "motion": "bends MnF₆ groups"}, {"frequency_cm-1": 321, "symmetry": "Bu (⊥ b)", "relative_intensity": 11, "raman_active": false, "kinetic_energy": "F 70%, Mn 18%", "motion": "bends MnF₆ groups"}, {"frequency_cm-1": 334, "symmetry": "Au (∥ b)", "relative_intensity": 0, "raman_active": false, "kinetic_energy": "F 70%, Na 26%", "motion": "bends MnF₆ groups"}, {"frequency_cm-1": 346, "symmetry": "Ag", "relative_intensity": null, "raman_active": true, "kinetic_energy": "F 100%", "motion": "stretches Mn–F antisymmetrically"}, {"frequency_cm-1": 366, "symmetry": "Bu (⊥ b)", "relative_intensity": 74, "raman_active": false, "kinetic_energy": "F 78%, Mn 18%", "motion": "stretches Mn–F antisymmetrically"}, {"frequency_cm-1": 394, "symmetry": "Au (∥ b)", "relative_intensity": 0, "raman_active": false, "kinetic_energy": "F 55%, Mn 43%", "motion": "stretches Mn–F antisymmetrically"}, {"frequency_cm-1": 395, "symmetry": "Bg", "relative_intensity": null, "raman_active": true, "kinetic_energy": "F 93%", "motion": "stretches Mn–F antisymmetrically"}, {"frequency_cm-1": 537, "symmetry": "Ag", "relative_intensity": null, "raman_active": true, "kinetic_energy": "F 100%", "motion": "stretches Mn–F symmetrically"}, {"frequency_cm-1": 537, "symmetry": "Bu (⊥ b)", "relative_intensity": 48, "raman_active": false, "kinetic_energy": "F 59%, Mn 41%", "motion": "stretches Mn–F antisymmetrically"}, {"frequency_cm-1": 539, "symmetry": "Bg", "relative_intensity": null, "raman_active": true, "kinetic_energy": "F 100%", "motion": "stretches Mn–F symmetrically"}, {"frequency_cm-1": 539, "symmetry": "Au (∥ b)", "relative_intensity": 100, "raman_active": false, "kinetic_energy": "F 59%, Mn 41%", "motion": "stretches Mn–F antisymmetrically"}, {"frequency_cm-1": 573, "symmetry": "Bu (⊥ b)", "relative_intensity": 58, "raman_active": false, "kinetic_energy": "F 58%, Mn 42%", "motion": "stretches Mn–F antisymmetrically"}, {"frequency_cm-1": 580, "symmetry": "Au (∥ b)", "relative_intensity": 6, "raman_active": false, "kinetic_energy": "F 58%, Mn 42%", "motion": "stretches Mn–F antisymmetrically"}]}, "structure": {"cell": {"a": 5.409, "b": 5.65, "c": 9.596, "beta": 122.46}, "sites": [["Na", "2a", 0, 0, 0], ["Na", "4e", 0.2669, 0.0608, 0.7528], ["Mn", "2d", 0.5, 0, 0.5], ["F", "4e", 0.1391, 0.0599, 0.2628], ["F", "4e", 0.2816, 0.6754, 0.0609], ["F", "4e", 0.4034, 0.2217, 0.0694]], "relaxed_in": "r²SCAN+U (U = 1.7 eV on Mn)", "starting_structure": "a measured one from the Crystallography Open Database"}, "ground_state": {"method": "r²SCAN+U", "program": "dft", "energy_above_hull_meV_per_atom": 0, "magnetic_order": "ferromagnetic", "kind_of_order_is_decided_in_this_method": false}, "notes_on_the_results": {"notes": ["The Born charges, as means over directions and each element's atoms, are 1.08 for Na, 2.85 for Mn and −1.02 for F. A line's dipole needn't follow from the mean Born charges, since their principal values run from −1.60 to −0.66 for F.", "The remaining notes are on the crystal's structure and ground state.", "The magnetic order is undecided, since the lowest states are too close to rank with confidence."]}, "run_times": {"this_property": ["r²SCAN+U finite-difference Γ-point phonons with their ground state (20 atoms, 60 k-points, spin-polarised): 3.1 min on 16 vCPUs (AMD EPYC).", "r²SCAN+U single point with Berry-phase polarisation, 31 runs (20 atoms, 120 k-points, spin-polarised): 13 to 60 s each on 16 vCPUs, summing to 16 min.", "HSE06 single point (20 atoms, 24 k-points, spin-polarised): 1.8 min on 16 vCPUs (AMD EPYC).", "HSE06 DFPT permittivity and Born charges with their ground state (20 atoms, 24 k-points, further k-points of its own for the field's response, spin-polarised): 6.4 min on 32 vCPUs (Intel Xeon).", "Together these used 9.1 vCPU-hours."]}}